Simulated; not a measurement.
{"material": "amorphous Hf₈₅Y₁₅ oxide", "nominal_atomic_percent": {"Hf": 29.06, "O": 65.81, "Y": 5.13}, "how_its_cells_were_made": "The learned potential PET-MAD-S 1.6 cooled 6 melts of about 100 atoms (starting temperature 4300 to 4400 K) at 94 to 290 K/ps, with its pressure corrected to DFT's, to 45% of their starting temperature, and then to 300 K in a few ps. VASP, in r²SCAN+rVV10 without spin, then relaxed each glass's atoms and volume at 0 K. Springs kept the hot anions from pairing. So fast a quench leaves more disorder than a real glass has, and the composition may really crystallise or unmix.", "cell": "Number 3 of 6. One cell's values scatter about the glass's.", "atoms_in_the_cell": {"Hf": 29, "O": 67, "Y": 6}, "structure": {"method": "A learned potential's quench, last relaxed in r²SCAN+rVV10 by our DFT code.", "cubic_cell_side_angstrom": 10.804, "positions_angstrom": {"Hf": [[4.11, 9.13, 1.98], [6.46, 7.08, 1.37], [7.03, 2.0, 2.67], [4.34, 1.36, 0.93], [6.39, 7.72, 7.35], [2.28, 3.36, 6.29], [2.91, 1.28, 8.6], [10.05, 3.65, 1.29], [6.43, 9.86, 4.14], [0.13, 6.32, 6.93], [3.63, 9.44, 7.05], [3.72, 6.61, 4.91], [1.34, 9.08, 3.77], [3.52, 7.44, 9.8], [0.71, 9.12, 9.13], [9.56, 0.42, 3.82], [9.54, 3.37, 5.27], [0.77, 5.51, 3.8], [5.46, 3.83, 4.87], [7.95, 6.23, 4.53], [1.58, 4.57, 9.43], [0.62, 6.96, 0.77], [0.9, 0.27, 6.26], [6.29, 3.98, 0.42], [4.79, 4.44, 8.09], [9.05, 9.01, 6.5], [7.74, 4.14, 7.63], [3.6, 1.05, 4.26], [8.93, 6.33, 9.8]], "O": [[1.5, 6.66, 5.42], [7.89, 6.78, 2.71], [2.11, 5.64, 0.34], [2.5, 8.12, 8.21], [10.49, 9.71, 5.06], [3.27, 8.18, 3.69], [7.51, 4.31, 5.33], [5.5, 3.32, 2.79], [2.67, 1.18, 10.52], [3.57, 5.61, 9.13], [5.28, 5.4, 1.41], [7.19, 5.89, 10.67], [8.57, 2.27, 3.91], [6.31, 3.71, 9.2], [9.53, 4.83, 6.77], [4.51, 7.67, 0.73], [7.99, 3.52, 1.5], [6.32, 1.72, 0.75], [7.19, 9.66, 7.59], [3.54, 3.0, 4.62], [0.91, 4.17, 2.27], [6.27, 5.7, 7.43], [2.87, 1.26, 6.26], [10.05, 8.14, 10.5], [4.31, 3.26, 0.16], [0.11, 10.73, 10.3], [1.85, 8.31, 10.63], [8.3, 7.29, 8.08], [3.14, 3.24, 8.33], [10.1, 1.68, 1.94], [4.95, 10.34, 5.48], [7.28, 8.66, 0.29], [5.58, 5.84, 4.44], [0.67, 7.3, 2.73], [2.17, 9.43, 5.74], [0.26, 6.1, 9.19], [1.69, 0.37, 4.06], [10.11, 10.57, 7.56], [0.77, 3.91, 5.13], [4.87, 0.12, 2.84], [1.0, 2.02, 7.65], [10.49, 1.55, 5.27], [2.23, 9.75, 2.02], [10.69, 8.2, 7.56], [3.87, 4.83, 6.21], [7.17, 8.09, 5.42], [4.66, 0.31, 8.17], [4.55, 7.79, 6.35], [5.11, 8.33, 8.83], [5.85, 8.46, 2.89], [2.81, 5.46, 3.56], [3.0, 1.91, 2.32], [9.58, 4.93, 3.87], [8.08, 10.54, 5.25], [10.51, 9.96, 2.48], [7.75, 10.78, 2.7], [1.93, 10.44, 8.1], [5.74, 3.05, 6.82], [8.43, 2.3, 7.14], [9.9, 5.66, 0.75], [1.45, 4.84, 7.45], [8.22, 0.42, 9.92], [9.54, 7.16, 5.5], [4.59, 10.27, 0.3], [0.33, 3.2, 10.39], [6.06, 1.65, 4.58], [8.85, 4.41, 9.24]], "Y": [[1.18, 0.73, 1.38], [9.05, 9.96, 0.71], [6.57, 0.97, 6.65], [9.84, 1.51, 8.92], [6.32, 10.12, 9.73], [3.32, 4.24, 1.9]]}}, "density": {"method": "The volume that VASP's r²SCAN+rVV10 gave after the learned potential's quench.", "known_error": "It was 4% from the measured density (root mean square) in 45 oxide glasses and dense films.", "g_per_cm3": 8.93}, "thermal_conductivity": {"method": "Calculated by the harmonic theory of Allen and Feldman, in r²SCAN+rVV10 without spin, by our plane-wave PAW DFT code. That relaxed the cell's atoms again at its volume, to 0.003 eV/Å, and found its force constants by perturbation theory, at 500 eV and Γ. They were interpolated to 4×4×4 wavevectors, with the long-ranged forces of the Born charges. A mode's diffusivity sums its couplings to the others by the heat flux, and we gave that sum's delta function a Gaussian's standard deviation of 1.1 meV, which is four spacings of the lower half of the modes. The modes have Bose–Einstein statistics, and the structure is frozen at every temperature. Anharmonicity, the long free paths of sound waves, any electrons' heat and a film's interfaces are left out.", "known_error": "It usually reads low, and it failed its check on films. For about 55 bulk oxide glasses at room temperature, it gave a median 0.8 of the measured value, and 0.65 to 1.1 for eight in ten. About a quarter of those were measured as diffusivities, which we multiplied by our own heat capacities. For 19 oxide and nitride films the median was 0.8 too, but that range was 0.5 to 1.6, and it predicted the changes between one laboratory's films no better than assuming none. In–Zn and In–Ga–Zn oxides read 0.45 to 0.75, and no oxide of Hf or Zr could be checked. Other temperatures are nearly unchecked, and the cold values can be much lower still, as Si₃N₄'s was at 100 K.", "at_300_k_w_per_m_k": 0.876, "along_x_y_and_z_at_300_k_w_per_m_k": [0.904, 0.894, 0.831], "by_temperature_w_per_m_k": {"100 K": 0.439, "150 K": 0.602, "200 K": 0.725, "250 K": 0.813, "300 K": 0.876, "400 K": 0.954, "500 K": 0.997, "600 K": 1.02}}, "dielectric_response": {"method": "Perturbation theory in r²SCAN+rVV10 by our DFT code, on a shifted 2×2×2 mesh, with the ions' part from the harmonic modes at Γ. One soft mode can dominate that part in a cell.", "known_error": "These weren't themselves checked against measurements. In 356 oxide cells both constants were a median 2% above those of a method in VASP, whose static constant erred by about 25% against measured oxides. That one was 1.6 to 1.8 times too high for five of nine films with much La or Zr, and only 0.4 to 0.6 of the four highest measured constants, those of Nb₂O₅, SrTa₂O₆, LaLuO₃ and a bismuth borate.", "electronic_dielectric_constant": 4.37, "static_dielectric_constant": 20.4, "mean_born_charges_e": {"Hf": 4.94, "O": -2.49, "Y": 3.97}}, "notes_on_the_results": {"remarks": ["1 of the 6 melts showed Bragg peaks at first, and ended amorphous only when cooled again, faster."]}, "run_times": ["r²SCAN+rVV10 relaxation, perturbation theory with a field and Allen–Feldman sums in our DFT code (102 atoms): 976 s on 16 vCPUs (AMD EPYC)."]}